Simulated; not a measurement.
{"series": "A molecule breaks one of a surface atom's bonds (the etchant: H₂O₂; the proton's relay: none; the surface: Si(100)-(2×1), with one H on each dimer atom; the site: 1; the atom's end groups at first: F; the kind of bond: one to the solid; the earlier steps' gas: HF)", "what_changes": "the number of earlier steps on that atom, and where an atom has unlike bonds the one that breaks", "about": "These values are gathered from the members' own records, and the series may have further members that aren't given here. A pair of members is compared in the methods that have both. The methods disagree on it if two put it in opposite orders, each by more than any stated margin, and it's otherwise too close to tell if one is within that margin. Signs are counted likewise. A percentage is null where the mean size is within the margin. Agreement between methods doesn't show that they're right.", "quantities": [{"quantity": "the adsorption energy, in eV", "methods_and_checks": [{"for": ["0, (*Si)₂(*SiH)SiF, bond to *Si (a back bond)", "2, (*Si)SiF₃, bond to *Si (a back bond)"], "about": "Plane-wave PAW DFT on slabs in the DFT code, with no zero-point terms. A learned potential proposed the structures, r²SCAN+rVV10 converged them, and any other method is a single point on those. Where 17 saddles from the same search were set against experiments, mostly for small molecules on silicon and metals, r²SCAN+rVV10's energy from the gas was off by 0.38 eV on average (70% of their mean size), and too low in 16. Against seven measured activation energies of eliminations from silanes, halodisilanes and germanes in the gas, r²SCAN+rVV10 with zero-point terms was off by 0.18 eV on average (8%), and missed our mark on the changes between like reactions (0.28 eV off, or about 100% of their mean size). On those molecules ωB97M-V (7%) and CCSD(T) (5%) met our marks. The highest step of one atom's removal didn't predict the measured activation energies of eight whole etches of Si and SiO₂, and missed our mark. Three of those, all by halogens or their atoms, had a stage for which no path to a stable product was found, and the other five were off by 0.8 eV on average (about 80%). RPBE has no dispersion term, so can put a state that dispersion binds, as it does a large adsorbed molecule, far too high. The methods' agreement is therefore also counted without it."}, {"for": ["0, (*Si)₂(*SiH)SiF, bond to *SiH (a dimer bond)"], "about": "Plane-wave PAW DFT on slabs in the DFT code, with no zero-point terms. A learned potential proposed the structures, r²SCAN+rVV10 converged them, and any other method is a single point on those. Where 17 saddles from the same search were set against experiments, mostly for small molecules on silicon and metals, r²SCAN+rVV10's energy from the gas was off by 0.38 eV on average (70% of their mean size), and too low in 16. Against seven measured activation energies of eliminations from silanes, halodisilanes and germanes in the gas, r²SCAN+rVV10 with zero-point terms was off by 0.18 eV on average (8%), and missed our mark on the changes between like reactions (0.28 eV off, or about 100% of their mean size). On those molecules ωB97M-V (7%) and CCSD(T) (5%) met our marks. The highest step of one atom's removal didn't predict the measured activation energies of eight whole etches of Si and SiO₂, and missed our mark. Three of those, all by halogens or their atoms, had a stage for which no path to a stable product was found, and the other five were off by 0.8 eV on average (about 80%). RPBE has no dispersion term, so can put a state that dispersion binds, as it does a large adsorbed molecule, far too high. The methods' agreement is therefore also counted without it. A value “on a cluster” is a hybrid's on the slab, corrected to the named method on a cluster that is cut from it, and so isn't independent of that hybrid's."}], "members": [{"member": "0, (*Si)₂(*SiH)SiF, bond to *Si (a back bond)", "note": "Its own record lists a doubt. A search for the etchant's first reaction there has a record of its own.", "r²SCAN+rVV10": -0.4, "HSE06-D3(BJ)": -0.35, "rev-vdW-DF2": -0.35, "RPBE": 0.1, "ωB97M-V": -0.41}, {"member": "0, (*Si)₂(*SiH)SiF, bond to *SiH (a dimer bond)", "note": "Its own record lists a doubt.", "r²SCAN+rVV10": -0.41, "CCSD(T) on a cluster": -0.36, "HSE06-D3(BJ)": -0.35, "rev-vdW-DF2": -0.35, "RPBE": 0.1, "ωB97M-V on a cluster": -0.37}, {"member": "2, (*Si)SiF₃, bond to *Si (a back bond)", "note": "Its own record lists a doubt. A search for the etchant's first reaction there has a record of its own. Earlier steps left its group in a pit, and the value includes the relief of any strain there.", "r²SCAN+rVV10": -0.36, "HSE06-D3(BJ)": -0.3, "rev-vdW-DF2": -0.3, "RPBE": 0.13, "ωB97M-V": -0.36}], "agreement": {"margin": 0.03, "all methods but RPBE and CCSD(T) on a cluster and ωB97M-V on a cluster": {"on_each_member's_sign": {"agree": 3, "disagree": 0}, "on_each_pair's_order": {"agree": 2, "disagree": 0, "too_close_to_tell": 1}}, "all methods": {"on_each_member's_sign": {"agree": 0, "disagree": 3}, "on_each_pair's_order": {"agree": 0, "disagree": 0, "too_close_to_tell": 3}}, "HSE06-D3(BJ) against r²SCAN+rVV10": {"on_each_member's_sign": {"agree": 3, "disagree": 0}, "on_each_pair's_order": {"agree": 2, "disagree": 0, "too_close_to_tell": 1}, "mean_difference": 0.0567, "mean_absolute_difference_as_percent_of_the_mean_size": 14.5, "mean_absolute_difference_in_changes_between_members_as_percent_of_their_mean_size": 20.0}, "rev-vdW-DF2 against r²SCAN+rVV10": {"on_each_member's_sign": {"agree": 3, "disagree": 0}, "on_each_pair's_order": {"agree": 2, "disagree": 0, "too_close_to_tell": 1}, "mean_difference": 0.0567, "mean_absolute_difference_as_percent_of_the_mean_size": 14.5, "mean_absolute_difference_in_changes_between_members_as_percent_of_their_mean_size": 20.0}, "ωB97M-V against r²SCAN+rVV10": {"on_each_member's_sign": {"agree": 2, "disagree": 0}, "on_each_pair's_order": {"agree": 1, "disagree": 0}, "mean_difference": -0.005, "mean_absolute_difference_as_percent_of_the_mean_size": 1.3, "mean_absolute_difference_in_changes_between_members_as_percent_of_their_mean_size": 25.0}, "RPBE against r²SCAN+rVV10": {"on_each_member's_sign": {"agree": 0, "disagree": 3}, "on_each_pair's_order": {"agree": 0, "disagree": 0, "too_close_to_tell": 3}, "mean_difference": 0.5, "mean_absolute_difference_as_percent_of_the_mean_size": 128.2, "mean_absolute_difference_in_changes_between_members_as_percent_of_their_mean_size": 40.0}}}, {"quantity": "the reaction energy, in eV", "methods_and_checks": [{"for": ["0, (*Si)₂(*SiH)SiF, bond to *Si (a back bond)", "1, (*Si)₂SiF₂, bond to *Si (a back bond)", "2, (*Si)SiF₃, bond to *Si (a back bond)"], "about": "Plane-wave PAW DFT on slabs in the DFT code, with no zero-point terms. A learned potential proposed the structures, r²SCAN+rVV10 converged them, and any other method is a single point on those. Where 17 saddles from the same search were set against experiments, mostly for small molecules on silicon and metals, r²SCAN+rVV10's energy from the gas was off by 0.38 eV on average (70% of their mean size), and too low in 16. Against seven measured activation energies of eliminations from silanes, halodisilanes and germanes in the gas, r²SCAN+rVV10 with zero-point terms was off by 0.18 eV on average (8%), and missed our mark on the changes between like reactions (0.28 eV off, or about 100% of their mean size). On those molecules ωB97M-V (7%) and CCSD(T) (5%) met our marks. The highest step of one atom's removal didn't predict the measured activation energies of eight whole etches of Si and SiO₂, and missed our mark. Three of those, all by halogens or their atoms, had a stage for which no path to a stable product was found, and the other five were off by 0.8 eV on average (about 80%). RPBE has no dispersion term, so can put a state that dispersion binds, as it does a large adsorbed molecule, far too high. The methods' agreement is therefore also counted without it."}, {"for": ["0, (*Si)₂(*SiH)SiF, bond to *SiH (a dimer bond)"], "about": "Plane-wave PAW DFT on slabs in the DFT code, with no zero-point terms. A learned potential proposed the structures, r²SCAN+rVV10 converged them, and any other method is a single point on those. Where 17 saddles from the same search were set against experiments, mostly for small molecules on silicon and metals, r²SCAN+rVV10's energy from the gas was off by 0.38 eV on average (70% of their mean size), and too low in 16. Against seven measured activation energies of eliminations from silanes, halodisilanes and germanes in the gas, r²SCAN+rVV10 with zero-point terms was off by 0.18 eV on average (8%), and missed our mark on the changes between like reactions (0.28 eV off, or about 100% of their mean size). On those molecules ωB97M-V (7%) and CCSD(T) (5%) met our marks. The highest step of one atom's removal didn't predict the measured activation energies of eight whole etches of Si and SiO₂, and missed our mark. Three of those, all by halogens or their atoms, had a stage for which no path to a stable product was found, and the other five were off by 0.8 eV on average (about 80%). RPBE has no dispersion term, so can put a state that dispersion binds, as it does a large adsorbed molecule, far too high. The methods' agreement is therefore also counted without it. A value “on a cluster” is a hybrid's on the slab, corrected to the named method on a cluster that is cut from it, and so isn't independent of that hybrid's."}], "members": [{"member": "0, (*Si)₂(*SiH)SiF, bond to *Si (a back bond)", "note": "Its own record lists a doubt. A search for the etchant's first reaction there has a record of its own.", "r²SCAN+rVV10": -4.61, "HSE06-D3(BJ)": -4.38, "rev-vdW-DF2": -4.27, "RPBE": -3.45, "ωB97M-V": -4.74}, {"member": "0, (*Si)₂(*SiH)SiF, bond to *SiH (a dimer bond)", "note": "Its own record lists a doubt. It's to the lowest product found. The path's own is -5.34 eV in r²SCAN+rVV10.", "r²SCAN+rVV10": -5.61, "CCSD(T) on a cluster": -5.65, "HSE06-D3(BJ)": -5.42, "rev-vdW-DF2": -5.24, "RPBE": -4.5, "ωB97M-V on a cluster": -5.65}, {"member": "1, (*Si)₂SiF₂, bond to *Si (a back bond)", "note": "Its own record lists a doubt. A search for the etchant's first reaction there has a record of its own. It's to the lowest product found. The first search's product gives -4.92 eV in r²SCAN+rVV10.", "r²SCAN+rVV10": -5.15, "HSE06-D3(BJ)": -4.9, "rev-vdW-DF2": -4.73, "RPBE": -3.86, "ωB97M-V": -5.26}, {"member": "2, (*Si)SiF₃, bond to *Si (a back bond)", "note": "Its own record lists a doubt. A search for the etchant's first reaction there has a record of its own. Earlier steps left its group in a pit, and the value includes the relief of any strain there.", "r²SCAN+rVV10": -5.19, "HSE06-D3(BJ)": -4.97, "rev-vdW-DF2": -4.88, "RPBE": -5.08, "ωB97M-V": -5.19}], "agreement": {"margin": 0.03, "all methods but RPBE and CCSD(T) on a cluster and ωB97M-V on a cluster": {"on_each_member's_sign": {"agree": 4, "disagree": 0}, "on_each_pair's_order": {"agree": 5, "disagree": 1}}, "all methods": {"on_each_member's_sign": {"agree": 4, "disagree": 0}, "on_each_pair's_order": {"agree": 4, "disagree": 2}}, "HSE06-D3(BJ) against r²SCAN+rVV10": {"on_each_member's_sign": {"agree": 4, "disagree": 0}, "on_each_pair's_order": {"agree": 6, "disagree": 0}, "mean_difference": 0.223, "mean_absolute_difference_as_percent_of_the_mean_size": 4.3, "mean_absolute_difference_in_changes_between_members_as_percent_of_their_mean_size": 6.2}, "rev-vdW-DF2 against r²SCAN+rVV10": {"on_each_member's_sign": {"agree": 4, "disagree": 0}, "on_each_pair's_order": {"agree": 6, "disagree": 0}, "mean_difference": 0.36, "mean_absolute_difference_as_percent_of_the_mean_size": 7.0, "mean_absolute_difference_in_changes_between_members_as_percent_of_their_mean_size": 11.8}, "ωB97M-V against r²SCAN+rVV10": {"on_each_member's_sign": {"agree": 3, "disagree": 0}, "on_each_pair's_order": {"agree": 2, "disagree": 1}, "mean_difference": -0.08, "mean_absolute_difference_as_percent_of_the_mean_size": 1.6, "mean_absolute_difference_in_changes_between_members_as_percent_of_their_mean_size": 22.4}, "RPBE against r²SCAN+rVV10": {"on_each_member's_sign": {"agree": 4, "disagree": 0}, "on_each_pair's_order": {"agree": 5, "disagree": 1}, "mean_difference": 0.918, "mean_absolute_difference_as_percent_of_the_mean_size": 17.9, "mean_absolute_difference_in_changes_between_members_as_percent_of_their_mean_size": 118.1}}}]}